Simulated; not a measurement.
{"formula": "KClO3", "space_group": "P2_1/m", "property": "relaxed structure and ground state", "method": {"name": "r²SCAN+D3", "program": "dft", "in_general": "The crystal is relaxed with density functional theory in a plane-wave PAW code, using r²SCAN+D3, with spin. That is r²SCAN, a meta-GGA functional, with the D3(BJ) correction for dispersion forces. DFT starts from a learned potential's guess (PET-MAD or PET-OMat) where that lies near the starting structure, and from the starting structure too where the guess goes far. A few collinear magnetic orders are tried wherever a moment survives, and the relaxation keeps the starting symmetry unless such an order lowers it. All this is at 0 K, for perfectly ordered crystals, without zero-point energy, spin–orbit coupling or a Hubbard U. D3 adds an attraction between pairs of atoms, whose strength goes by their elements and their numbers of neighbours. It is used with Becke–Johnson damping and without its three-body term. D4 has one, but its pair terms differ too, since they depend on charges and have other fitted numbers. In the binding between layers, chains or molecules, that difference outweighed the triples in about half of 38 crystals that we compared. For some elements the pairs' strength can change abruptly with the number of neighbours, which put steps of up to 75 meV per atom in the energies of their measured crystals as we scaled the cells. Such steps turned up with Cr, Mn, Fe, Co, Ni, Ge, Mo, Tc, Ru, Pd, In, Sn, W, Re, Tl and Pb, though seldom with some of them."}, "values": {"volume_Å3_per_atom": 16.51, "density_g_per_cm3": 2.46, "formation_energy_eV_per_atom": -0.857, "band_gap_eV": 5.92, "least_direct_gap_eV": 5.92, "magnetic_order": "none"}, "structure": {"cell": {"a": 4.617, "b": 5.531, "c": 6.773, "beta": 107.33}, "sites": [["K", "2e", 0.1507, 0.25, 0.2886], ["Cl", "2e", 0.4446, 0.25, 0.8275], ["O", "2e", 0.7821, 0.25, 0.8797], ["O", "4f", 0.3352, 0.0337, 0.6952]], "relaxed_in": "r²SCAN+D3", "starting_structure": "a measured one from the Crystallography Open Database", "before_relaxation": {"space_group": "P2_1/m", "cell": {"a": 4.63, "b": 5.568, "c": 6.968, "beta": 108.37}, "sites": [["K", "2e", 0.1469, 0.25, 0.2914], ["Cl", "2e", 0.4465, 0.25, 0.8255], ["O", "2e", 0.7844, 0.25, 0.8835], ["O", "4f", 0.3399, 0.0361, 0.6943]]}}, "measured": ["Measured at an unlisted temperature: a = 4.630 Å, b = 5.568 Å, c = 6.968 Å and β = 108.37° (Acta Crystallographica B 37, 913, 1981; COD 2106873). The relaxed volume is 3.1% smaller. In the measured cell, the relaxed fractional coordinates put every atom within 0.03 Å of its measured place."], "notes_on_the_results": {"notes": ["Relaxed KClO₃: space group P2_1/m, 10 atoms in the primitive cell, 16.51 Å³ per atom, 2.46 g/cm³", "Neighbours: K has 9 O at 2.77 to 3.04 Å. Cl has 3 O at 1.49 Å. O1 has 1 Cl at 1.49 Å and 3 K (1 at 2.79 and 2 at 3.04 Å). O2 has 1 Cl at 1.49 Å and 3 K (1 at 2.77, 1 at 2.82 and 1 at 2.89 Å).", "Formation energy: −0.857 eV per atom, from bcc K (space group Im-3m), Cl₂ molecules and O₂ molecules.", "Magnetism: no moments survive from a start with parallel spins.", "Band gap (r²SCAN+D3): 5.92 eV, direct, at a point near k = (0.5, 0.28, −0.49). The valence bands are as high at a point near k = (0.5, 0.15, −0.5), to within 0.01 eV. Here k is in the reciprocal axes of the conventional cell."]}, "run_times": {"this_calculation": ["r²SCAN+D3 single point, 2 runs (10 atoms): 8 s (48 k-points, spin-polarised) and 8 s (240 k-points) on 4 vCPUs (AMD EPYC).", "r²SCAN+D3 relaxation (10 atoms, 48 k-points, 8 steps): 9 s on 4 vCPUs (AMD EPYC).", "r²SCAN+D3 single point with band energies (10 atoms, 60 k-points, bands at 129 k-points): 4 s on 16 vCPUs (AMD EPYC).", "r²SCAN+D3 single point with band energies, 2 runs (10 atoms, 60 k-points): 5 s (bands at 37 k-points) and 5 s (bands at 30 k-points) on 4 vCPUs (AMD EPYC).", "s-dftd3, D3 dispersion energies at several volumes (10 atoms): 2 s on 4 vCPUs (AMD EPYC).", "Together these used 3.5 vCPU-minutes."]}}